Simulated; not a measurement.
{"formula": "BaY2O4", "space_group": "Pnma", "property": "point defect", "of": {"defect": "interstitial Y"}, "method": {"name": "r²SCAN supercell at one k-point, searched from several starting structures in PBEsol, relaxed in VASP, given its energies by single points in our DFT code, corrected for its size, and set against HSE06's band edges, with VASP's changes of energy in a larger supercell of 168 atoms", "program": "VASP 6.6.1 for the supercells' structures, with our DFT code for their energies, our DFT code for the band edges and the permittivity, and pydefect 0.10.1 for the correction", "known_error": "This sort of defect wasn't checked systematically, but donors' levels deeper than 0.1 eV were 0.4 eV from measured ones on average, and anion vacancies' 0.6 eV; formation energies were 0.5 eV off for Schottky and Frenkel pairs, nearly all in halides, and a like calculation of neutral oxygen vacancies was 0.8 eV off; those tests had no larger supercell. All those tests but the oxygen vacancies' had VASP's energies for the supercells, and not our DFT code's. The cells weren't relaxed again in our DFT code, which would usually change the energies only slightly."}, "notes": ["Charges from +3 to +1 were calculated, in a supercell of 84 atoms whose images lie 10.4 Å apart. There, at one mean-value k-point, away from Γ, VASP relaxed 31 defect structures with PBEsol, and then, with r²SCAN, the best at each charge that the defect held. A relaxation stops, often at its first step in the second functional, once it is predicted to gain under 4 meV more in the first or 8 meV in the second, and that gain is counted. One that runs out of steps may have up to 50 meV left. The size correction (after Kumagai and Oba) uses a static permittivity of 17.5 to 18.7 by axis.", "The remaining notes are on the crystal's structure and ground state.", "The gap in r²SCAN is typically 20 to 30% too narrow, by our tests."], "caution": "Some of these results are doubtful; see the notes after them.", "structure": {"cell": {"a": 10.412, "b": 3.455, "c": 12.127}, "sites": [["Ba", "4c", 0.2468, 0.25, 0.1491], ["Y", "4c", 0.0735, 0.25, 0.3889], ["Y", "4c", 0.078, 0.25, 0.8911], ["O", "4c", 0.0709, 0.25, 0.5742], ["O", "4c", 0.2906, 0.25, 0.8405], ["O", "4c", 0.384, 0.25, 0.5183], ["O", "4c", 0.4813, 0.25, 0.283]], "relaxed_in": "r²SCAN", "starting_structure": "a calculated one from the Materials Project"}, "values": {"host_band_gap_eV": 4.84, "stable_charges": null, "transition_levels": [{"charges": "+3/+2", "above_valence_band_eV": null, "below_conduction_band_eV": null}, {"charges": "+2/+1", "above_valence_band_eV": null, "below_conduction_band_eV": null}, {"charges": "+1/0", "above_valence_band_eV": null, "below_conduction_band_eV": null}], "formation_energy_with_fermi_level_at_valence_band_top_eV": {"+3": -6.18, "+2": null, "+1": 2.62, "0": null}, "formation_energy_with_fermi_level_in_mid_gap_eV": 1.08, "growth_for_these_energies": {"favours_the_defect": "most", "chemical_potentials_from_elements_at_0_K_eV": {"Y": -1.07}, "in_equilibrium_with": ["elemental Ba", "solid Y₂O₃ from the Materials Project"]}, "opposite_growth": {"chemical_potentials_from_elements_at_0_K_eV": {"Y": -8.14}, "in_equilibrium_with": ["O₂ gas at 1000 K and 1 bar", "solid BaO from the Materials Project"], "adds_to_formation_energy_eV": 7.07}, "unpaired_electrons": {"+3": 0, "+2": 1, "+1": 0}}, "ground_state": {"method": "r²SCAN", "program": "our DFT code", "energy_above_hull_meV_per_atom": 0, "magnetic_order": "none"}, "notes_on_the_results": {"notes": ["Aligned by the mean electrostatic potential, HSE06's valence-band top lies 0.76 eV below r²SCAN's, and its conduction-band bottom 0.27 eV above r²SCAN's, whose gap is 3.81 eV with the supercell's settings. Unless it is said below, a deep level stays put while those edges move, so its depth changes by that edge's shift.", "The formation energies and levels are from single points in our DFT code with r²SCAN, at the same k-point, on the structures that VASP relaxed: the perfect cell's and the defect's at charges of +3, +2 and +1, and also as the trapped electron distorts it. The elements' energies are our DFT code's too, as the chemical potentials are. The structures, the spins, the orbitals that decide which states count, the band masses, the changes in the larger supercell and the relaxation that follows a capture are VASP's. So are r²SCAN's own gap and band edges above.", "With r²SCAN, VASP also relaxed the states that are stable or nearly so in a larger supercell, of 168 atoms whose images lie 14.7 Å apart, and corrected them likewise. That changed their energies by −0.22 eV at +3, −0.13 eV at +2, −0.12 eV at +2 with the electron trapped and −0.09 eV at +1. The results include those changes, while the structures, the relaxation that follows a capture and any other state's energy are the first cell's. Counting from the valence-band top, the first cell alone gave (+3/+2) at 3.98 eV; (+2/+1) unsettled at 4.69 eV; (+1/0) not settled. Not all of that is settled. A still larger cell might move (+3/+2) and the formation energy by up to as much again, either way.", "The charges' crossing (+3/+1) lies 4.40 eV above the valence-band top. The level (+1/0) isn't settled: at a charge of 0, its electron might trap itself in so polar a crystal, and no distortion that would trap it was calculated. It isn't known whether the defect can turn negative.", "At a charge of +3, it has 5 O at 2.07 to 2.26 Å, and one Ba atom has moved 0.9 Å away from it. At a charge of +1, it has 5 O at 2.19 to 2.44 Å and 1 Ba at 2.62 Å, and one Ba atom has moved 1.0 Å away from it. At a charge of +2 the defect has the localised electron. 32% of its orbital is on one Y, with 21% on one Ba and 7% on another Y nearby. The first Y's 6 bonds to O, of 2.07 to 3.14 Å, lengthen by between 0.00 and 0.13 Å.", "From its element at 0 K, whatever else that would form, it costs 1.07 eV less.", "The following capture's numbers are only for information, and aren't settled, since the energy of one of its two charges isn't. At a charge of +2 the defect can capture a hole from the valence-band top, which frees 4.08 eV. The atoms then move, by 3.0 amu^½ Å in mass-weighted distance, and give 0.75 eV to phonons, so the emission peaks at 3.33 eV. Of that relaxation, 0.28 eV is the correction for the cell's size, mostly for the ions' polarisation beyond it. The motion and its forces are only those within the cell. By the forces that set off that motion, the phonons' mean energy is 54 meV, and so the Huang–Rhys factor is 14. That makes the band 0.48 eV wide at half its height in the cold, and 0.54 eV at 300 K. The two states' parabolas cross 3.7 eV up, which is the classical barrier to capture without light. Any error in HSE06's gap passes into these energies.", "These further numbers aren't settled. With a calculated band mass of 0.63 free-electron masses, a hydrogen-like model would bind the electron at a charge of 0 by roughly 0.027 eV.", "At a charge of +2 the electron is loosely trapped. In our tests such ones came out up to 1.1 eV deeper than in HSE06, so that charge's energy and levels aren't settled.", "These numbers aren't settled, and are only for information. The charges that came out stable are +3, +2, +1 and 0. With the Fermi level at the valence-band top, the formation energy came out at −2.09 eV at a charge of +2 and 7.43 eV or less at 0. A bound isn't a run's energy, but that of the next charge with a weakly bound carrier added. A localised carrier's energy is from an orbital of the distorted cell without it, and moves with its band edge from r²SCAN to HSE06. Counted from the valence-band top, the runs put the level (+3/+2) at 4.08 eV and the level (+2/+1) at 4.71 eV.", "O₂ is taken as no richer than at 1000 K and 1 bar, and all else is at 0 K. With the Fermi level less than 2.06 eV above the valence-band top its energy is below zero, so it would form until it had pushed the Fermi level back.", "Only its likeliest places were calculated, so a lower one may have been missed. Only the nearest neighbours are listed, so longer bonds may be left out. Where Y has a partly filled d shell, its levels are less sure, since r²SCAN misplaces such a shell. HSE06 often makes so wide a gap too narrow, by a few tenths of an eV or, in the widest, by over 2 eV, so levels may lie further from one edge or both than is given, and one just inside the true gap may be missed. The edges' error also passes into the formation energies of charged states, and of those with a shallow or localised carrier.", "The remaining notes are on the crystal's structure and ground state.", "Learned potentials relaxed some other structures of this formula and put them higher, and DFT didn't calculate them, so one may still be lower."]}, "run_times": {"this_property": ["Our DFT code, r²SCAN single point (28 atoms, 24 k-points): 22 s on 4 vCPUs (Intel Xeon 6975P-C).", "Our DFT code, HSE06 single point with band energies (28 atoms, 12 k-points, bands at 4 k-points): 2.0 min on 16 vCPUs (AMD EPYC).", "Our DFT code, r²SCAN single point with band energies (28 atoms, 48 k-points, bands at 4 k-points): 22 s on 4 vCPUs (Intel Xeon 6975P-C).", "Our DFT code, r²SCAN DFPT Γ-point phonons, permittivity and Born charges with their ground state (28 atoms, 24 k-points, further k-points of its own for the field's response): 56 s on 16 vCPUs (AMD EPYC).", "pydefect, finite-size charge corrections, 46 runs: 2 to 10 s each on 4 vCPUs, summing to 2.1 min.", "Our DFT code, r²SCAN single point, 5 runs (1 k-point): from 32 s (84 atoms) to 1.9 min (85 atoms, spin-polarised, charged cell) on 4 vCPUs (Intel Xeon), summing to 5.2 min.", "Our DFT code, r²SCAN single point with band energies (28 atoms, 48 k-points, bands at 13 k-points): 39 s on 4 vCPUs (Intel Xeon).", "Its runs, timed or not, include those on the perfect crystal, and any on an element, but not those behind its hull of competing phases."]}}